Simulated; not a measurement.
{"formula": "AuSnIrSe3", "space_group": "Cmcm", "property": "band gap", "method": {"name": "HSE06, without phonons or spin–orbit coupling, but for the values that name the coupling", "program": "dft", "known_error": "In our tests HSE06 closed several narrow gaps, of up to 0.3 eV, and an optical one of 0.75 eV. A zero can also be false where the real crystal has a lower symmetry."}, "notes": ["The calculation keeps the crystal's symmetry, so it could miss a gap that needs orbitals or charges to order, or atoms to pair."], "values": {"band_gap_eV": 0.0, "band_gap_with_spin_orbit_eV": 0.0}, "structure": {"cell": {"a": 3.79, "b": 15.283, "c": 9.627}, "sites": [["Au", "4c", 0, 0.3065, 0.25], ["Sn", "4c", 0, 0.6759, 0.25], ["Ir", "4a", 0, 0, 0], ["Se", "4c", 0, 0.0457, 0.25], ["Se", "8f", 0, 0.3935, 0.0241]], "relaxed_in": "r²SCAN", "starting_structure": "a calculated one from the Open Quantum Materials Database"}, "ground_state": {"method": "r²SCAN", "program": "dft", "energy_above_hull_meV_per_atom": 116, "band_gap_eV": 0.0, "band_gap_with_spin_orbit_eV": 0.0, "magnetic_order": "none"}, "notes_on_the_results": {"notes": ["When HSE06 is made self-consistent with spin–orbit coupling, there is still no gap."]}, "run_times": {"this_property": ["HSE06 single point with band energies (12 atoms, 81 k-points, bands at 9 k-points): 48 s on 16 vCPUs (AMD EPYC).", "HSE06 single point (12 atoms, 81 k-points): 40 s on 16 vCPUs (AMD EPYC).", "r²SCAN+SOC single point with band energies (12 atoms, 120 k-points, with a search for the band edges over many further k-points): 37 s on 16 vCPUs (AMD EPYC).", "HSE06+SOC single point with band energies (12 atoms, 81 k-points, bands at 4 k-points): 7.4 min on 16 vCPUs (AMD EPYC).", "Together these used 2.5 vCPU-hours."]}}